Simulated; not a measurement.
{"formula": "Cu2GeSe3", "space_group": "Cc", "property": "point defect", "of": {"defect": "interstitial Cu"}, "method": {"name": "r²SCAN supercell at one k-point, searched from several starting structures in PBEsol, corrected for its size, and set against HSE06's band edges", "program": "VASP 6.6.1, with our DFT code for the band edges and the permittivity, and pydefect 0.10.1 for the correction", "known_error": "This sort of defect wasn't checked systematically, but donors' levels deeper than 0.1 eV were 0.4 eV from measured ones on average, and anion vacancies' 0.6 eV; formation energies were 0.5 eV off for Schottky and Frenkel pairs, nearly all in halides, and a like calculation of neutral oxygen vacancies was 0.8 eV off; those tests had no host whose gap r²SCAN closes."}, "notes": ["Aligned by the mean electrostatic potential, HSE06's valence-band top lies 0.48 eV below r²SCAN's, and its conduction-band bottom 0.09 eV below r²SCAN's, whose gap is 0.07 eV with the supercell's settings. Unless it is said below, a deep level stays put while those edges move, so its depth changes by that edge's shift.", "Where Cu has a partly filled d or f shell, its levels are less sure, since r²SCAN misplaces such a shell.", "The remaining notes are on the crystal's structure and ground state.", "r²SCAN puts Cu's and Ag's filled d levels too high, so such a compound's gap is typically 0.6 to 1.1 eV too narrow, and can close."], "caution": "Some of these results are doubtful; see the notes after them.", "structure": {"cell": {"a": 6.784, "b": 11.822, "c": 6.826, "beta": 109.16}, "sites": [["Cu", "4a", 0, 0.0842, 0], ["Cu", "4a", 0.0117, 0.2521, 0.5025], ["Ge", "4a", 0.0228, 0.4129, 0.0196], ["Se", "4a", 0.3798, 0.0847, 0.1314], ["Se", "4a", 0.3851, 0.2498, 0.6321], ["Se", "4a", 0.3931, 0.4151, 0.1281]], "relaxed_in": "r²SCAN", "starting_structure": "a measured one from the Crystallography Open Database"}, "values": {"host_band_gap_eV": 0.46, "stable_charges": [1, 0], "transition_levels": [{"charges": "+1/0", "above_valence_band_eV": 0.45, "below_conduction_band_eV": 0.01, "kind": "shallow donor"}], "formation_energy_with_fermi_level_at_valence_band_top_eV": {"+1": 0.81, "0": 1.27, "-1": 2.5}, "formation_energy_with_fermi_level_in_mid_gap_eV": 1.04, "growth_for_these_energies": {"favours_the_defect": "most", "chemical_potentials_from_elements_at_0_K_eV": {"Cu": -0.2}, "in_equilibrium_with": ["the phases into which the crystal would decompose, in its place", "elemental Ge", "solid Cu₅Ge₂Se₇ (structure by analogy)"]}}, "ground_state": {"method": "r²SCAN", "program": "our DFT code", "energy_above_hull_meV_per_atom": 12, "magnetic_order": "none"}, "notes_on_the_results": {"notes": ["Charges from +3 to −1 were calculated, in a supercell of 48 atoms whose images lie 10.4 Å apart. There, at one mean-value k-point, away from Γ, VASP relaxed ten defect structures with PBEsol, and then, with r²SCAN, the best at each charge that the defect held. A relaxation stops, often at its first step in the second functional, once it is predicted to gain under 4 meV more in the first or 8 meV in the second, and that gain is counted. One that runs out of steps may have up to 50 meV left. The size correction (after Kumagai and Oba) uses a static permittivity of 14.4 to 19.3 by axis, from our DFT code's perturbation theory with r²SCAN. That functional gives this crystal a direct gap of only 0.12 eV, so the permittivity is a rough one, from a coarse k-mesh that avoids the points of high symmetry.", "The level (+1/0) is shallow: no deeper state of its electron was found by a search that began in PBEsol, and a hydrogen-like model with a calculated band mass of 0.15 free-electron masses binds it by under 0.01 eV. No negative state was found to be stable in the gap (though the crossing (+1/−1) lies only 0.38 eV inside the conduction band).", "At a charge of +1, it has 3 Se at 2.39 to 2.46 Å and 3 Cu at 2.41 Å.", "At a charge of −1 it or the atoms near it can rearrange, but the best such structure that was found misses being stable by 0.77 eV where it comes nearest: it has 3 Cu at 2.50 to 2.63 Å, 4 Se at 2.51 to 2.87 Å and 1 Ge at 2.72 Å.", "These energies put the crystal 12 meV per atom above its competing phases of other formulas, which is within the functional's error, so it is taken as level with them, which narrows the chemical potentials' range or fixes them. From its element at 0 K, whatever else that would form, it costs 0.20 eV less.", "Only its likeliest places were calculated, so a lower one may have been missed. With so narrow a gap in r²SCAN the bands are far from parabolic, so the band mass is rough, and so is a shallow level's depth. Only the nearest neighbours are listed, so longer bonds may be left out."]}, "run_times": {"this_property": ["Our DFT code, r²SCAN single point (12 atoms, 36 k-points): 11 s on 4 vCPUs (Intel Xeon 6975P-C).", "Our DFT code, HSE06 single point with band energies, 2 runs (12 atoms, 4×4×4 k-mesh): 3.0 min (bands at 4 k-points) and 3.8 min (bands at 5 k-points) on 16 vCPUs (AMD EPYC).", "Our DFT code, HSE06 single point (12 atoms, 4×4×4 k-mesh): 2.2 min on 16 vCPUs (AMD EPYC).", "Our DFT code, r²SCAN single point with band energies (12 atoms, 80 k-points, bands at 4 k-points): 23 s on 4 vCPUs (AMD EPYC).", "Our DFT code, r²SCAN DFPT permittivity and Born charges with their ground state (12 atoms, 36 k-points): 4.6 min on 16 vCPUs (AMD EPYC).", "Our DFT code, r²SCAN DFPT Γ-point phonons with their ground state (12 atoms, 36 k-points): 34 min on 16 vCPUs (AMD EPYC).", "pydefect, finite-size charge corrections, 10 runs: 2 to 3 s each on 4 vCPUs (AMD EPYC), summing to 26 s.", "Its runs, timed or not, include those on the perfect crystal, and any on an element, but not those behind its hull of competing phases."]}}